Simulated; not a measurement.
{"formula": "Co0.492Al0.508", "space_group": "Fm-3m", "property": "random alloy", "of": {"alloy": "Co1-xAlx", "x": 0.508}, "method": {"name": "r²SCAN on a special quasirandom cell of 63 atoms, at 0 K and without the entropy of mixing", "program": "The DFT code, and icet 4.0 for the arrangement", "known_error": "In our tests on eight alloys of two metals, the mixing energy missed the measured or fitted one by 17 meV per atom on average, and by 48 in Cu–Au; but only one of those (Fe–V) had Cr, Fe or Co, and in other tests the formation energies of several compounds of these metals were 100 to 200 meV per atom off."}, "notes": ["The cell's spins were started in the ferromagnetic order that was found for Co. No other start was tried, so a lower state may exist, and a real alloy's spins may be disordered. The mixing energy is taken from each end member's own lowest state, which for Al has no moments.", "In our tests on metals, r²SCAN made strong magnets' moments 14% too large on average, and gave moments to many that have no magnetic order, which can also shift a mixing energy.", "The distances are means over each shared site's 12 nearest atoms in the structure that is given, and leave out any bond that the cell has formed since.", "The formation energy is relative to fcc Al and ferromagnetic fcc Co (lower in r²SCAN than its usual form).", "r²SCAN puts the magnetic metals Cr, Fe and Co too low in energy beside many of their compounds, so one that has been made can seem unstable, most of all where that element is among its competing phases. In our tests, the formation energies of CoSb, Co₂P, Zr₂Co, HfCo₂, FeGe, FeSi and Cr₃Si lay about 0.1 to 0.2 eV per atom above measured ones, but those of Pt's alloys with Cr or Fe (CrPt₃, FePt, FePt₃ and Fe₃Pt) lay about as far below."], "caution": "Some of these results are doubtful; see the notes after them.", "values": {"mixing_energy_meV_per_atom": -194.8, "interaction_parameter_eV_per_shared_site": -0.779, "formation_energy_eV_per_atom": -0.195, "net_spin_moment_μB_per_atom": 0.64, "mean_sizes_of_spin_moments_in_atomic_spheres_μB": {"Co": 1.43}, "density_g_per_cm3": 5.7, "volume_Å3_per_atom": 12.43, "volume_above_vegards_law_percent": 1.4, "mean_lengths_of_the_given_structures_bonds_Å": {"Co–Co": 2.68, "Co–Al": 2.62, "Al–Al": 2.79}}, "structure": {"cell": {"a": 3.774}, "sites": [[{"Co": 0.492, "Al": 0.508}, "4a", 0, 0, 0]], "relaxed_in": "r²SCAN", "starting_structure": "one between the relaxed Co and Al, both begun in the structure of Co, which is a measured one from the Crystallography Open Database"}, "ground_state": {"method": "r²SCAN", "program": "dft", "energy_above_hull_meV_per_atom": 339}, "notes_on_the_results": {"notes": ["The cell didn't keep the structure that is given, since it was strained by 26%, so its values are those of a distorted form.", "Among measured and predicted phases the hull is of CoAl (Pm-3m) and Co2Al5 (P6_3/mmc), and lies 534 meV per atom below the end members in this structure, from which the mixing energy is taken.", "The mixing energy takes the end members on the cell's own k-points, and would be −195.2 meV per atom with them on their usual meshes. In our tests on small cells of metals, the k-points left errors of up to 4 meV per atom in the mixing energy.", "The structure is the supercell's average, in Co's symmetry, and the atoms lie up to 0.81 Å from its sites. A learned potential took the relaxation's first steps, and DFT finished it."]}, "run_times": {"this_property": ["r²SCAN single point, 15 runs: from 1 s (1 atom, 8×8×8 k-mesh, spin-polarised) to 98 s (1 atom, 7,560 k-points, spin-polarised) on 4 vCPUs, summing to 3.1 min.", "r²SCAN single point (63 atoms, 120 k-points, spin-polarised): 88 min on 16 vCPUs (AMD EPYC).", "r²SCAN relaxation, 9 runs: from 2 s (1 atom, 13×13×13 k-mesh, 2 steps) to 49 s (2 atoms, 4,000 k-points, spin-polarised, 8 steps) on 4 vCPUs, summing to 2.7 min.", "r²SCAN relaxation, 3 runs (spin-polarised): from 19 s (2 atoms, 10,976 k-points, 5 steps) to 61 min (63 atoms, 4×4×4 k-mesh, 4 steps) on 16 vCPUs (AMD EPYC), summing to 62 min.", "r²SCAN single point with band energies, 2 runs (1 atom): 1 s (14×14×14 k-mesh, bands at 376 k-points) and 11 s (27×27×27 k-mesh, bands at 515 k-points, spin-polarised) on 4 vCPUs (AMD EPYC).", "The learned potential PET-MAD, first guess at the structure, which DFT may not use (1 atom): 7 s on 4 vCPUs (AMD EPYC).", "The learned potential PET-OMat, relaxations of the shaken end members, with the choice of their supercell (63 atoms): 29 s on 4 vCPUs (AMD EPYC).", "icet and the learned potential PET-OMat, search for a special quasirandom structure, and its relaxation to start DFT from (63 atoms): 90 s on 4 vCPUs (AMD EPYC).", "r²SCAN relaxation, with its SCF unconverged (63 atoms, 4×4×4 k-mesh, spin-polarised): 38 min on 16 vCPUs (AMD EPYC).", "r²SCAN relaxation, unconverged (63 atoms, 4×4×4 k-mesh, spin-polarised, 6 steps): 2.7 h on 32 vCPUs (AMD EPYC).", "r²SCAN relaxation, unconverged, 2 runs (63 atoms, 4×4×4 k-mesh, spin-polarised, 6 steps): 2.3 h each on 16 vCPUs (AMD EPYC).", "Together these used 212 vCPU-hours.", "Its runs, timed or not, include those on its pure end members."]}}